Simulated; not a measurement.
{"formula": "PbBiO(AsO4)", "space_group": "C2/m", "property": "surface energy and band edges", "of": {"face": "(1 1 -1)", "termination": "Pb, with O at 0.36 Å beneath it as cut"}, "method": {"name": "r²SCAN on a slab, with HSE06 for the band edges that are marked so", "program": "dft", "known_error": "In our tests on ten faces, ionisation energies were on average 0.4 eV off in HSE06 and 0.8 in r²SCAN, and up to 1.1 and 1.7 too low (MgO), and seven faces' affinities 0.3 and 0.4 eV off on average, and up to 0.9 and 1.2; the surface energy is untested."}, "notes": ["The cut breaks 10.8 Pb–O (2.47 to 2.82 Å) and 3.6 Bi–O (2.43 Å) bonds per nm², besides 3.6 Bi–O (2.98 Å) and 3.6 Pb–O (3.00 Å) contacts, for the two new faces together.", "The slab is bare and stoichiometric. A learned potential (PET-OMat) chose its cut and starting positions, from which r²SCAN relaxed it, with its middle held. A reconstruction may have been missed.", "The remaining notes are on the crystal's structure and ground state.", "A real form can lie above another if it is made at high pressure or temperature. DFT can also misrank two forms, as r²SCAN puts rutile above anatase, and hcp Co above bcc.", "With spin–orbit coupling a gap in r²SCAN is usually too narrow, so it needn't be nearer the real one than the gap without."], "caution": "Some of these results are doubtful; see the notes after them.", "values": {"surface_energy_J_per_m2": 0.39, "ionisation_energy_eV": 5.89, "electron_affinity_eV": 2.89, "ionisation_energy_hse06_eV": 6.38, "electron_affinity_hse06_eV": 2.62, "gap_at_face_eV": 2.99, "tensile_surface_stress_averaged_over_directions_N_per_m": 1.3, "outer_atoms_move_out_from_slab_middle_A": {"Pb": -0.1}}, "structure": {"cell": {"a": 13.301, "b": 5.531, "c": 7.086, "beta": 112.44}, "sites": [["Pb", "4i", 0.1618, 0, 0.1241], ["Bi", "4i", 0.486, 0, 0.746], ["As", "4i", 0.1623, 0, 0.6509], ["O", "4g", 0, 0.2651, 0], ["O", "4i", 0.0863, 0, 0.3991], ["O", "4i", 0.2972, 0, 0.697], ["O", "8j", 0.1401, 0.247, 0.7729]], "relaxed_in": "r²SCAN", "starting_structure": "a calculated one from the Materials Project", "slab": {"atoms": 80, "thickness_A": 21.7, "surface_cell": {"a": 7.2, "b": 8.13, "gamma": 108.5}}}, "ground_state": {"method": "r²SCAN", "program": "dft", "energy_above_hull_meV_per_atom": 14, "magnetic_order": "none"}, "notes_on_the_results": {"notes": ["Relaxed in a learned potential, the crystal itself gains a little by distorting, which may have lowered this surface energy by up to 0.02 J/m².", "The values leave out spin–orbit coupling, which takes the crystal's gap from 2.99 to 2.77 eV, and can move both band edges.", "Another cut of this face gives 0.31 J/m².", "The remaining notes are on the crystal's structure and ground state.", "The crystal lies 14 meV per atom above another structure of this formula, one from OQMD in space group P-1.", "Without spin–orbit coupling, a wide gap in r²SCAN of an oxide of Bi is typically within about 10% of the measured edge of absorption."]}, "run_times": {"this_property": ["The learned potential PET-OMat, first guess at the structure, which DFT may not use (16 atoms): 15 s on 4 vCPUs (AMD EPYC).", "The learned potential PET-OMat, screening and relaxations of candidate slabs, 3 runs (at most 128 atoms): from 1.8 min (1 face) to 16 min (13 faces) on 16 vCPUs, summing to 19 min.", "r²SCAN relaxation in a fixed cell, 2 runs (48 atoms, 6 k-points, cell with vacuum): 81 s (9 steps) and 96 s (8 steps) on 4 vCPUs (Intel Xeon 6975P-C).", "r²SCAN relaxation in a fixed cell, 6 runs (cell with vacuum): from 19 s (32 atoms, 9 k-points, 7 steps) to 85 s (80 atoms, 6 k-points, 9 steps) on 16 vCPUs (Intel Xeon), summing to 4.9 min.", "r²SCAN single point, 6 runs: from 8 s (16 atoms, 45 k-points) to 99 s (48 atoms, 9 k-points, cell with vacuum) on 4 vCPUs, summing to 3.9 min.", "r²SCAN single point, 8 runs (cell with vacuum): from 10 s (48 atoms, 4 k-points) to 43 s (80 atoms, 9 k-points) on 16 vCPUs (Intel Xeon), summing to 3.3 min.", "r²SCAN single point with band energies, 4 runs (cell with vacuum): from 53 s (48 atoms, 16 k-points, bands at 26 k-points) to 91 s (80 atoms, 9 k-points, bands at 20 k-points) on 16 vCPUs (Intel Xeon), summing to 4.8 min.", "r²SCAN single point with band energies, 2 runs (16 atoms, bands at 1 k-point): 11 s (48 k-points) and 12 s (36 k-points) on 4 vCPUs (Intel Xeon).", "HSE06 single point with band energies (16 atoms, 48 k-points, bands at 3 k-points): 18 s on 16 vCPUs (Intel Xeon).", "HSE06 single point, 3 runs (cell with vacuum): from 53 s (32 atoms, 9 k-points) to 74 s (48 atoms, 4 k-points) on 16 vCPUs (Intel Xeon), summing to 3.3 min.", "Together these used 10 vCPU-hours.", "These runs were for 4 cuts of its faces together."]}}